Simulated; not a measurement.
{"formula": "GdVO4", "space_group": "I4_1/a", "property": "altermagnetism and spin splitting", "method": {"name": "r²SCAN", "program": "dft", "known_error": "Its classing of a given order agreed with a second analysis for all 137 antiferromagnets in our tests, so it is as sure as the calculated order and structure."}, "notes": ["In the calculated order, spins are opposed in all of the Gd–Gd pairs at 3.81 Å and in none at 5.07 Å. The real crystal's pattern can be another.", "The remaining notes are on the crystal's structure and ground state.", "In a wide-gap oxide of Ti, V, Nb, Ta, Mo or W, the gap in r²SCAN is typically 0 to 15% below the measured edge of absorption, by our tests.", "r²SCAN can choose the wrong magnetic order, or give one to a crystal that really has none."], "structure": {"origin_choice": 2, "cell": {"a": 5.071, "c": 11.374}, "sites": [["Gd", "4a", 0, 0.25, 0.125], ["V", "4b", 0, 0.25, 0.625], ["O", "16f", 0.1409, 0.0016, 0.2952]], "relaxed_in": "r²SCAN", "starting_structure": "a guess, made by putting other elements into another crystal's structure, and relaxing or resizing it with learned potentials"}, "values": {"is_altermagnet": false, "largest_spin_moment_within_a_sphere_μB": 6.89}, "ground_state": {"method": "r²SCAN", "program": "dft", "energy_above_hull_meV_per_atom": 22, "magnetic_order": "antiferromagnetic"}, "notes_on_the_results": {"notes": ["It isn't an altermagnet, since an inversion takes one spin's atoms to the other's, which makes the two spins' bands the same at every k-point. None of the orders that were searched is one.", "The remaining notes are on the crystal's structure and ground state.", "The crystal lies 22 meV per atom above another structure of this formula, a measured one (COD 1527824) in space group I4_1/amd."]}}